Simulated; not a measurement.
{"formula": "La2CuGaAl6", "space_group": "P4mm", "property": "electric field gradients and quadrupole couplings", "method": {"name": "r²SCAN", "program": "dft", "known_error": "In our tests on 74 crystals, 83 quadrupole couplings of various elements lay typically 10% from the measured ones, and within 25% four times in five, though small ones can be far off."}, "notes": ["The gradients are for atoms at rest. Vzz is the tensor's principal value of largest size. A coupling is the size of eQVzz/h, for the isotope's tabulated quadrupole moment Q (Stone, IAEA, INDC(NDS)-0833, 2021). A site's number counts its element's sites in the structure's order."], "caution": "Some of these results are doubtful; see the notes after them.", "values": {"sites": {"La1": {"Vzz_1e21_V_per_m2": 4.29, "asymmetry": 0.0, "isotope": "139La", "quadrupole_coupling_size_MHz": 21.4, "highest_NQR_line_MHz": 4.58}, "La2": {"Vzz_1e21_V_per_m2": 6.59, "asymmetry": 0.0, "isotope": "139La", "quadrupole_coupling_size_MHz": 32.8, "highest_NQR_line_MHz": 7.04}, "Cu": {"Vzz_1e21_V_per_m2": 0.27, "asymmetry": 0.0, "Vzz_axis": "along c (towards a neighbouring Al)", "isotope": "63Cu", "quadrupole_coupling_size_MHz": 1.42, "highest_NQR_line_MHz": 0.709}, "Ga": {"Vzz_1e21_V_per_m2": 0.52, "asymmetry": 0.0, "isotope": "69Ga", "quadrupole_coupling_size_MHz": 2.15, "highest_NQR_line_MHz": 1.07}, "Al1": {"Vzz_1e21_V_per_m2": -0.51, "asymmetry": 0.0, "isotope": "27Al", "quadrupole_coupling_size_MHz": 1.82, "highest_NQR_line_MHz": 0.545}, "Al2": {"Vzz_1e21_V_per_m2": 0.3, "asymmetry": 0.0, "isotope": "27Al", "quadrupole_coupling_size_MHz": 1.07, "highest_NQR_line_MHz": 0.321}, "Al3": {"Vzz_1e21_V_per_m2": 1.58, "asymmetry": 0.95, "isotope": "27Al", "quadrupole_coupling_size_MHz": 5.59, "highest_NQR_line_MHz": 1.49}, "Al4": {"Vzz_1e21_V_per_m2": -1.82, "asymmetry": 0.3, "isotope": "27Al", "quadrupole_coupling_size_MHz": 6.47, "highest_NQR_line_MHz": 1.91}}}, "structure": {"cell": {"a": 4.296, "c": 10.889}, "sites": [["La", "1a", 0, 0, 0], ["La", "1b", 0.5, 0.5, 0.4973], ["Cu", "1a", 0, 0, 0.3752], ["Ga", "1b", 0.5, 0.5, 0.8834], ["Al", "1a", 0, 0, 0.5984], ["Al", "1b", 0.5, 0.5, 0.1138], ["Al", "2c", 0.5, 0, 0.2586], ["Al", "2c", 0.5, 0, 0.7457]], "relaxed_in": "r²SCAN", "starting_structure": "a guess, made by putting other elements into another crystal's structure, and relaxing or resizing it with learned potentials"}, "ground_state": {"method": "r²SCAN", "program": "dft", "energy_above_hull_meV_per_atom": 0, "magnetic_order": "none"}, "notes_on_the_results": {"notes": ["By Löwdin's projections, Cu's d orbitals hold 9.69 electrons, and dxy + dx²−y² − (dxz + dyz)/2 − dz² is −0.01, with z along the axis of Vzz. These counts move charge from anions to cations, so they compare only between sites with like neighbours, and to about 0.03 electron. A positive imbalance makes Vzz more positive, but uneven p orbitals, which aren't counted, often outweigh it.", "At La1, La2, Ga, Al1, Al2, Al3 and Al4, a coarser mesh of k-points may change the gradient by up to a quarter, or by 0.04 × 10²¹ V/m² where it is small.", "Where the asymmetry is near 1, Vzz's sign and axis say little."]}, "run_times": {"this_property": ["r²SCAN single point with electric field gradients, 2 runs (10 atoms): 12 s (968 k-points) and 20 s (1,960 k-points) on 16 vCPUs (AMD EPYC).", "r²SCAN single point (10 atoms, 432 k-points): 29 s on 4 vCPUs (AMD EPYC).", "Together these used 10 vCPU-minutes."]}}